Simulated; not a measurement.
{"material": "A free film of monoclinic (P2₁/c) Hf0.5Zr0.5O2 with (110) faces, 8 layers of cations thick, at +1.5% biaxial strain, bare", "series": ["A free film of monoclinic (P2₁/c) Hf0.5Zr0.5O2 with (110) faces, 8 layers of cations thick, bare. What changes is the strain.", "A free film of a compound in the phase monoclinic (P2₁/c) with (110) faces, 8 layers of cations thick, at +1.5% biaxial strain, bare. What changes is the compound.", "A free film of Hf0.5Zr0.5O2 with faces that come from the fluorite cube's {110}, 8 layers of cations thick, at +1.5% biaxial strain, bare. What changes is the phase and its face."], "method": "Plane-wave PAW DFT in VASP 6.6.1, with static nuclei and a 600 eV cutoff, on a neutral periodic film of Zr8Hf8O32 with 14 Å of vacuum and a dipole correction. It was cut from the crystal's r²SCAN+rVV10 structure (indexed on a cell of 5.109, 5.208 and 5.269 Å at 90.0°, 99.2° and 90.0°), with a face of 5.348 × 7.405 Å at 96.4°. Hf and Zr fill alternate planes, which cross the film. Energies are on a 2×1 k-mesh that is shifted off Γ. Levels are on a 2×2 one with Γ, which can miss a band's edge, and so are HSE06's energies, as differences from r²SCAN+rVV10's. One-shot HSE06 is HSE06's energy and levels on r²SCAN+rVV10's orbitals, without self-consistency. There is no vibrational energy, substrate or electrode. The learned potential PET-MAD, with an electrostatic term of ours, relaxed 484 arrangements of a face on 1 cut between the layers of cations, with the inside held, and then 10 whole films. It also relaxed 1 start made from the forms that like films take at another thickness or strain, in a smaller cell or in a like compound, or from its own with Hf and Zr exchanged. With steps from PET-MAD, r²SCAN+rVV10 relaxed 1 structure. No larger cell was searched, and no other phase unless this film or a like one fell into it. Every atom was free, with no symmetry. The other functionals' values are single points on that structure and on its crystal's. By our own marks, a film keeps its phase if at most a twentieth of its middle layers' bonds break, as few are new, and as vectors they lie within 0.42 Å of the crystal's on average. A bond that moves by over 1.2 Å counts as broken.", "known_errors": ["r²SCAN+rVV10's bare surface energies, as means over Wulff shapes, against 17 measured on oxides, nearly all by calorimetry on powders: 28% off on average (our mark is 25%), and 7 are too large in size; the changes between them are 79% off (mark 50%), and 37 of 49 go the right way. This missed our marks. The measurements disagree too: monoclinic ZrO2 has 3.45 J/m² by its heat of solution (Radha et al., 2009), and 1.93 by that of adsorbing water (Drazin and Castro, 2015).", "r²SCAN+rVV10's shifts of the outer atoms, against 18 from diffraction on TiO2, Al2O3, MgO and ZnO: 64% off on average (our mark is 40%), and 12 are too large in size; 16 of 18 have the right sign. This missed our marks.", "The crystals' ionisation energies in HSE06, one-shot or self-consistent, against 9 from photoemission on oxides and GaN: 7% off on average (our mark is 10%), and 3 are too large in size; the changes between them are 71% off (mark 50%), and 24 of 27 go the right way. This missed our marks.", "A search with twice the effort, from another seed, found a lower form, by over 0.02 J/m², in 0 of 40 bare films that keep their phase. The largest gain was 0.00 J/m², or 0% of their mean surface energy.", "The records give the forms so found, but a film with no such start may have missed as much.", "In PBEsol, Quantum ESPRESSO's energies for each area differ from VASP's by 1.1% on average, in 82 of our bare films.", "On average over the 306 of our bare Hf0.5Zr0.5O2 films that had both, one-shot HSE06 differs from self-consistent HSE06 by 0.2% in the energy for each area, +0.05 eV (+0.6%) in the ionisation energy and +0.13 eV (+2.4%) in the gap."], "thickness_at_the_crystal's_density_nm": 1.44, "r²SCAN+rVV10_phase": "Of the 78 bonds that its middle has as cut, it has broken 0, and it has made 0 new. As vectors they lie 0.09 Å from the crystal's. The coordination there is 6.6. So it keeps its phase.", "energies": {"about": "The film's energy over that of its crystal under the same strain, for the area of its two faces, so it's their mean.", "surface_energy_J_per_m2": {"r²SCAN+rVV10": 1.744, "r²SCAN": 1.525, "PBEsol": 1.405, "LDA": 1.592, "one-shot HSE06": 1.401, "HSE06": 1.397, "spread_as_percent_of_the_main_value": 20}, "the_compound's_usual_phase": "monoclinic (P2₁/c)", "the_film's_energy_over_that_phase's_crystal_meV_per_cation": {"r²SCAN+rVV10": 552.4, "r²SCAN": 477.7, "PBEsol": 448.3, "LDA": 523.8, "one-shot HSE06": 442.9, "HSE06": 441.6}, "its_own_crystal's_part_of_that_meV_per_cation": {"r²SCAN+rVV10": 17.0, "r²SCAN": 9.6, "PBEsol": 17.1, "LDA": 34.9, "one-shot HSE06": 12.9, "HSE06": 12.6}}, "r²SCAN+rVV10_stress": {"about": "The film's stress beyond its crystal's, as the mean of its two faces. It's positive where a face would shrink, and x is along the cell's first axis.", "surface_stress_N_per_m": {"xx": -1.51, "yy": 1.48, "xy": 0.14}, "the_crystal's_own_GPa": {"xx": 3.86, "yy": 6.14, "xy": 0.01}}, "levels_eV": {"the_top's_vacuum_over_the_bottom's": {"r²SCAN+rVV10": -0.03, "r²SCAN": -0.03, "PBEsol": -0.03, "LDA": -0.01, "HSE06": -0.02}, "about_the_edges": "Against the vacuum beside each face. The film's own edges are its last filled and first empty levels, wherever in the film they lie. The crystal's edges are those of the bulk, placed by the mean potential at the middle layers' cations, so they leave out surface states and confinement.", "the_film's_own_edges": {"r²SCAN+rVV10": {"top": {"ionisation_energy": 6.03, "electron_affinity": 1.84}, "bottom": {"ionisation_energy": 6.06, "electron_affinity": 1.88}, "gap": 4.18}, "one-shot HSE06": {"top": {"ionisation_energy": 6.77, "electron_affinity": 1.5}, "bottom": {"ionisation_energy": 6.8, "electron_affinity": 1.53}, "gap": 5.27}, "HSE06": {"top": {"ionisation_energy": 6.71, "electron_affinity": 1.6}, "bottom": {"ionisation_energy": 6.73, "electron_affinity": 1.61}, "gap": 5.12}}, "the_crystal's_edges": {"r²SCAN+rVV10": {"top": {"ionisation_energy": 6.08, "electron_affinity": 1.79}, "bottom": {"ionisation_energy": 6.11, "electron_affinity": 1.82}, "gap": 4.29}, "one-shot HSE06": {"top": {"ionisation_energy": 6.81, "electron_affinity": 1.34}, "bottom": {"ionisation_energy": 6.84, "electron_affinity": 1.37}, "gap": 5.47}, "HSE06": {"top": {"ionisation_energy": 6.74, "electron_affinity": 1.37}, "bottom": {"ionisation_energy": 6.76, "electron_affinity": 1.38}, "gap": 5.37}}}, "r²SCAN+rVV10_structure": {"about": "Coordinations are Hoppe's effective ones, with their weighted bond lengths. An anion's charge is Bader's, with its hydrogens'. A face's anions are those down to 1.2 Å under its outer layer of cations.", "space_group_within_0.05_A": "P1", "its_cut_leaves_two_like_faces": true, "the_crystal": {"coordination": 6.7, "bond_A": 2.141, "bader_charge_e": 2.67, "anions": ["4 O on 3 cations at 2.09 Å, -1.31 e", "4 O on 4 cations at 2.21 Å, -1.36 e"]}, "layers_of_cations_from_the_top": {"coordination": [5.3, 6.4, 6.6, 6.7, 6.7, 6.6, 6.4, 5.3], "bond_A": [2.081, 2.137, 2.133, 2.139, 2.141, 2.132, 2.137, 2.078], "bader_charge_e": [2.59, 2.65, 2.66, 2.66, 2.66, 2.66, 2.65, 2.59]}, "spacings_between_them_A": [1.223, 2.268, 1.393, 2.178, 1.393, 2.275, 1.214], "their_changes_from_the_crystal's_percent": [-17.3, 7.5, -5.8, 3.2, -5.8, 7.8, -17.9], "each_face's_anions_and_any_foreign_ones_inside": {"top": ["1 O on 2 cations at 1.99 Å, -1.24 e", "4 O on 3 cations at 2.12 Å, -1.32 e"], "bottom": ["1 O on 2 cations at 1.98 Å, -1.25 e", "4 O on 3 cations at 2.12 Å, -1.31 e"]}, "cell_A": [[5.348, 0.0, 0.0], [-0.829, 7.358, 0.0], [0.0, 0.0, 26.8]], "fractional_positions": {"O": "0.3324 0.5463 0.7392; 0.8632 0.5583 0.7366; 0.4576 0.9537 0.7346; 0.9849 0.0461 0.7269; 0.7318 0.2865 0.6833; 0.2499 0.3430 0.6650; 0.8617 0.7727 0.6624; 0.3574 0.7575 0.6577; 0.4473 0.0617 0.6087; 0.9529 0.0718 0.6050; 0.5745 0.4775 0.6027; 0.0887 0.5513 0.5825; 0.8117 0.7950 0.5517; 0.3275 0.8720 0.5321; 0.9512 0.2728 0.5269; 0.4558 0.2772 0.5251; 0.5312 0.5778 0.4742; 0.0359 0.5827 0.4723; 0.6644 0.9854 0.4687; 0.1807 0.0661 0.4481; 0.9038 0.3100 0.4170; 0.4173 0.3816 0.3976; 0.0336 0.7840 0.3946; 0.5392 0.7931 0.3907; 0.6298 0.0979 0.3422; 0.1269 0.0832 0.3374; 0.7425 0.5165 0.3349; 0.2588 0.5749 0.3153; 0.0096 0.8189 0.2736; 0.5360 0.9007 0.2658; 0.1204 0.2976 0.2632; 0.6545 0.3080 0.2608", "Hf": "0.0469 0.3287 0.7245; 0.5831 0.5350 0.6800; 0.1359 0.8309 0.5962; 0.6765 0.0427 0.5439; 0.2266 0.3427 0.4625; 0.7602 0.5566 0.4108; 0.3256 0.8538 0.3251; 0.8469 0.0716 0.2799", "Zr": "0.1412 0.7857 0.7211; 0.6617 0.0045 0.6744; 0.2263 0.3015 0.5889; 0.7604 0.5162 0.5372; 0.3100 0.8152 0.4561; 0.8513 0.0274 0.4039; 0.4030 0.3231 0.3198; 0.9386 0.5314 0.2744"}}, "run_times": ["a crystal's r²SCAN+rVV10 relaxation in VASP, with steps from PET-MAD, 3 runs (12 atoms): 255 to 563 s each on 16 vCPUs (AMD EPYC).", "a search of the faces with the learned potential PET-MAD, 2 runs (48 atoms): 187 to 361 s each on 16 vCPUs (AMD EPYC, Intel Xeon).", "a film's r²SCAN+rVV10 relaxation in VASP, with steps from PET-MAD (48 atoms): 481 s on 16 vCPUs (AMD EPYC).", "relaxations with the learned potential PET-MAD (48 atoms): 39 s on 8 vCPUs (AMD EPYC).", "a film's single points in VASP, in r²SCAN+rVV10, r²SCAN, PBEsol and the LDA, with Bader's charges by critic2 (48 atoms): 619 s on 16 vCPUs (AMD EPYC).", "a film's one-shot HSE06 single point in VASP, after one in r²SCAN+rVV10 (48 atoms): 555 s on 16 vCPUs (Intel Xeon).", "a film's HSE06 single point in VASP, after one in r²SCAN+rVV10 (48 atoms): 4,576 s on 32 vCPUs (Intel Xeon).", "a crystal's single points in VASP, in r²SCAN+rVV10, r²SCAN, PBEsol and the LDA, with Bader's charges by critic2, 2 runs (12 atoms): 167 to 220 s each on 8 vCPUs (AMD EPYC).", "a crystal's one-shot HSE06 single point in VASP, after one in r²SCAN+rVV10, 4 runs (12 atoms): 180 to 282 s each on 8 vCPUs (AMD EPYC).", "a crystal's HSE06 single point in VASP, after one in r²SCAN+rVV10, 4 runs (12 atoms): 856 to 1,036 s each on 32 vCPUs (AMD EPYC).", "a crystal's single points in VASP, in r²SCAN+rVV10, r²SCAN, PBEsol and the LDA, with Bader's charges by critic2, 2 runs (12 atoms): 261 to 322 s each on 16 vCPUs (AMD EPYC)."]}